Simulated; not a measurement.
{"formula": "Ba2AgPuS5", "space_group": "Cmc2_1", "property": "magnetic ground state among collinear orders", "method": {"name": "r²SCAN+rVV10", "program": "dft", "known_error": "On compounds of Ce, Yb and the actinides in our tests, it told rightly whether a magnet has a net moment or is an antiferromagnet in 29 of 41, and gave moments to 30 of 43 that have no magnetic order."}, "notes": ["The moments are spins alone, and a site's is that within a sphere whose radius is about 0.4 of its atom's shortest bond.", "A label such as S1 counts that element's sites, in the structure's order.", "The values with spin–orbit coupling rest on a further run, with no atom moved and the spins started along c. All the others leave it out. A small change in an actinide's spin doesn't show that the coupling matters little.", "The polarisation is averaged over about 0.1 eV.", "A partly filled 5f shell has several states in r²SCAN, and a calculation can end in one that is up to 0.1 eV per atom above the lowest, with another gap and another ranking of the magnetic orders.", "The moments on plutonium are the spins alone, without the orbital moment, which opposes the spin and is usually as large or larger. The real moments on plutonium, and their order, may be quite different, or they may vanish.", "r²SCAN+rVV10 can give a metal moments that are too large, or that the real one lacks, and can choose the wrong order."], "caution": "Some of these results are doubtful; see the notes after them.", "structure": {"cell": {"a": 4.151, "b": 17.743, "c": 12.639}, "sites": [["Ag", "4a", 0, 0.049, 0], ["Ba", "4a", 0, 0.3753, 0.1219], ["Ba", "4a", 0, 0.3842, 0.754], ["Pu", "4a", 0, 0.3023, 0.4276], ["S", "4a", 0, 0.0027, 0.6775], ["S", "4a", 0, 0.1549, 0.4364], ["S", "4a", 0, 0.1936, 0.0691], ["S", "4a", 0, 0.2048, 0.7893], ["S", "4a", 0, 0.4534, 0.3962]], "relaxed_in": "r²SCAN+rVV10", "starting_structure": "a calculated one from the Alexandria database"}, "values": {"magnetic_order": "ferromagnetic", "kind_of_order_is_decided_in_this_method": false, "net_moment_μB_per_formula_unit": 3.61, "magnetisation_T": 0.18, "site_moments_μB": {"Ag": -0.07, "Pu": 3.98, "S1": -0.07, "S2": -0.1, "S3": -0.11, "S4": -0.1, "S5": -0.12}, "spin_polarisation_at_fermi_level_percent": 49, "with_spin_orbit": {"sizes_of_spin_moments_μB": {"Pu": 3.74}, "net_spin_moment_μB_per_formula_unit": 3.36}, "without_it_on_the_same_k_points": {"sizes_of_spin_moments_μB": {"Pu": 3.98}, "net_spin_moment_μB_per_formula_unit": 3.49}, "list_of_orders": [{"order": "spins opposed in none of the Pu–Pu pairs at 4.16 Å, all at 6.90 Å and all at 9.09 Å", "energy_meV_per_magnetic_atom": -64}, {"order": "spins opposed in none of the Pu–Pu pairs at 4.16 Å, none at 6.90 Å and all at 9.09 Å", "energy_meV_per_magnetic_atom": -60}, {"order": "spins opposed in all of the Pu–Pu pairs at 4.16 Å, half at 6.90 Å and half at 9.09 Å", "energy_meV_per_magnetic_atom": -52}, {"order": "spins opposed in none of the Pu–Pu pairs at 4.16 Å, half at 6.90 Å and all at 9.09 Å", "energy_meV_per_magnetic_atom": -29}, {"order": "parallel spins", "energy_meV_per_magnetic_atom": 0}]}, "ground_state": {"method": "r²SCAN+rVV10", "program": "dft", "energy_above_hull_meV_per_atom": 62}, "notes_on_the_results": {"notes": ["By their coarse meshes of k-points, the list's energies can be several meV off.", "The magnetic order is undecided, since the states that were compared may fill their orbitals differently. The values are for the one that ends lowest.", "This is the lowest state found from seven collinear starts. The list's distances and energies, per Pu, are from rougher runs with fewer k-points, on the structure relaxed from parallel spins. With the two compared states relaxed and with the full k-points, the best other state (spins opposed in all of the pairs at 4.16 Å, half at 6.90 Å and half at 9.09 Å) lies 7.2 meV per Pu higher. The list leaves out further states, from −4.1 up.", "The rougher runs and the final ones disagree by far more than their k-points explain, so they probably reached different fillings of the orbitals. So the differences from parallel spins in the list aren't couplings of the spins, and the order is in doubt.", "It isn't a half-metal: the minority spin has a gap of 1.60 eV, but the Fermi level lies 0.30 eV below it. r²SCAN puts the filled 5f levels of plutonium too high and the empty ones too low, which can close a gap, and then makes its magnetic order and spin polarisation unreliable."]}}